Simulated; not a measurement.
{"material": "amorphous Ge₂₄Se₇₆", "family": "infrared chalcogenide glasses", "design": {"base": "Se", "second": "Ge", "second_percent": 24, "third": null, "third_percent": 0, "fourth": null, "fourth_percent": 0}, "nominal_atomic_percent": {"Ge": 24.0, "Se": 76.0}, "method": "One cell of this glass, which learned potentials quenched from the melt and DFT then relaxed. One cell's values scatter about the glass's. The melts were cooled under a load, which was chosen to bring six trial glasses near their measured densities. So fast a quench leaves more disorder than a real glass has, and the composition may really crystallise or unmix. VASP then calculated the cells in r²SCAN+rVV10 at one k-point, without spin. A cell counts as relaxed if no force is over 0.15 eV/Å. A learned potential proposes how the ions follow a strain or a field, and directions in which it slides are pinned. That can leave one cell's modulus a fifth too high. The moduli are Voigt's averages, an upper bound. Neighbours are counted within 0.4 Å of the sum of their covalent radii but not across four-membered rings, and their means are over the atoms. The mean bond length averages each kind of bond's median. The formation energy is from the elements' crystals and molecules, whose runs had their own cutoff and k-meshes, with no correction. The electrons' responses are plain r²SCAN's. The spectrum is of independent electrons on a finer mesh, with the empty bands raised by HSE06's shift. Tauc's line is fitted where α is 100,000 to 400,000 per cm. The index is at 1550 nm, from that spectrum alone. The index leaves out the defects' absorption, below the Tauc gap or under 0.25 eV in r²SCAN. A nearly gapless cell's index can be a fifth from the others'.", "check_against_measurements": {"summary": "Against measurements on chalcogenide films and glasses, this method's mean error, and its root-mean-square error in a change, were: density 3% low and 4% (32 cases, and 1 with no value); Young's modulus 14% low and 20% (32 cases); index 7% high and 11% (18 cases); dielectric constant κ 4% high and 24% (8 cases, and 2 with no value); Tauc gap 22% low and 29% (27 cases). Over amorphous materials of all sorts, they were 1% high and 2% for 50 bond lengths, and 1% high and 13% for 53 coordination numbers. Between like materials the Tauc gap did no better than predicting no change. There were too few cases to judge dielectric constant κ. No formation energy or thermal conductivity was compared.", "properties": {"density": {"bar": "met", "least_change_taken_as_resolved": "10%"}, "Young's modulus": {"bar": "missed, with an error in a change of 20%, against a bar of 13% and 44% for predicting no change", "least_change_taken_as_resolved": "22%"}, "refractive index": {"bar": "missed, with an error in a change of 11%, against a bar of 3.5% and 22% for predicting no change", "least_change_taken_as_resolved": "13%"}, "mean bond length": {"bar": "missed, with an error in a change of 2.7% among films, against a bar of 2% and 22% for predicting no change", "least_change_taken_as_resolved": "4%"}, "mean coordination number": {"bar": "missed, with an error in a change of 13% (15% among films), against a bar of 10% and 69% for predicting no change", "least_change_taken_as_resolved": "17%"}}, "failed": {"Tauc gap, between like materials": "an error in a change of 29%, against a bar of 9% and 24% for predicting no change"}}, "atoms_in_the_cell": {"Ge": 24, "Se": 76}, "density_g_per_cm3": 4.07, "youngs_modulus_gpa": 12.313, "mean_coordination": 2.48, "mean_bond_length_angstrom": 2.373, "formation_energy_ev_per_atom": -0.134, "bulk_modulus_gpa": 10.542, "shear_modulus_gpa": 4.716, "failures": [], "structure_from_the_learned_potential": {"cubic_cell_side_angstrom": 14.636, "positions_angstrom": {"Ge": [[8.747, 1.285, 0.116], [4.872, 8.039, 9.075], [12.014, 10.327, 10.117], [1.861, 11.231, 3.827], [3.876, 2.739, 3.835], [12.002, 9.045, 13.519], [14.029, 3.991, 11.21], [6.76, 11.395, 6.292], [7.722, 1.117, 11.107], [12.292, 0.412, 5.769], [2.059, 2.021, 12.581], [11.218, 5.468, 13.221], [0.068, 10.861, 0.822], [6.802, 13.752, 8.295], [0.694, 13.316, 12.744], [4.114, 8.235, 12.434], [11.514, 10.361, 7.127], [8.355, 10.057, 14.286], [5.935, 0.392, 2.211], [8.301, 12.606, 1.222], [2.431, 4.945, 12.93], [12.774, 13.696, 11.033], [5.188, 6.405, 6.433], [0.989, 5.095, 4.694]], "Se": [[4.833, 14.548, 9.342], [6.367, 8.333, 7.266], [6.355, 12.734, 2.572], [9.865, 2.921, 7.057], [9.757, 9.032, 12.672], [1.812, 2.032, 6.57], [0.315, 12.517, 2.532], [5.91, 3.734, 3.074], [9.442, 3.336, 1.166], [10.978, 12.138, 11.206], [5.909, 3.941, 9.71], [7.759, 12.229, 13.584], [0.963, 10.511, 5.929], [0.825, 8.781, 1.661], [12.486, 3.491, 12.97], [11.998, 0.838, 9.587], [9.336, 10.552, 1.741], [13.792, 1.303, 4.14], [12.424, 6.994, 14.627], [13.264, 4.232, 2.029], [9.244, 7.051, 3.772], [4.299, 6.527, 4.236], [1.314, 3.413, 14.352], [9.805, 14.394, 1.595], [12.114, 9.38, 5.03], [13.421, 11.054, 8.356], [12.371, 10.826, 0.426], [7.146, 1.831, 3.688], [5.749, 14.428, 11.502], [11.932, 12.862, 4.937], [14.225, 8.635, 5.709], [1.38, 11.196, 13.539], [8.6, 0.477, 9.006], [2.641, 14.514, 13.333], [12.137, 2.345, 2.753], [0.326, 12.981, 10.422], [13.323, 8.992, 11.562], [13.274, 14.327, 13.307], [6.796, 4.676, 6.275], [0.906, 4.148, 6.902], [6.68, 13.759, 5.938], [4.078, 2.465, 6.208], [6.449, 8.726, 0.185], [3.569, 12.522, 4.865], [0.559, 1.978, 10.754], [2.112, 7.197, 4.678], [11.174, 4.587, 5.928], [10.432, 9.094, 8.808], [4.758, 10.022, 13.849], [10.262, 12.312, 6.533], [10.04, 6.566, 6.03], [13.489, 5.769, 3.807], [2.314, 8.842, 11.008], [9.072, 4.921, 14.136], [3.586, 9.997, 9.408], [12.922, 4.644, 9.197], [7.323, 11.454, 8.624], [10.041, 1.155, 5.564], [9.587, 0.812, 12.571], [3.962, 3.332, 12.055], [3.461, 6.685, 14.124], [3.636, 0.707, 2.597], [0.869, 5.839, 11.391], [10.718, 4.412, 9.894], [1.876, 3.681, 3.028], [13.509, 0.773, 7.802], [7.437, 3.45, 11.398], [10.335, 6.343, 11.168], [4.567, 10.538, 5.874], [3.603, 6.219, 8.189], [7.365, 8.312, 4.11], [6.382, 1.104, 14.613], [5.962, 7.535, 11.117], [7.528, 5.135, 8.437], [2.878, 9.714, 2.322], [8.493, 10.293, 5.032]]}}, "structure_relaxed_by_dft": {"cubic_cell_side_angstrom": 14.674, "positions_angstrom": {"Ge": [[8.794, 1.274, 0.127], [4.866, 8.05, 9.049], [12.031, 10.346, 10.152], [1.878, 11.238, 3.841], [3.918, 2.799, 3.89], [12.044, 9.064, 13.567], [14.066, 4.013, 11.247], [6.763, 11.434, 6.298], [7.776, 1.156, 11.132], [12.312, 0.417, 5.829], [2.083, 2.03, 12.592], [11.252, 5.475, 13.26], [0.073, 10.86, 0.833], [6.8, 13.768, 8.346], [0.663, 13.334, 12.768], [4.119, 8.315, 12.41], [11.506, 10.388, 7.151], [8.378, 10.095, 14.321], [5.968, 0.431, 2.239], [8.32, 12.638, 1.258], [2.494, 4.96, 12.892], [12.762, 13.72, 11.066], [5.219, 6.356, 6.442], [0.964, 5.118, 4.65]], "Se": [[4.854, 14.609, 9.398], [6.369, 8.334, 7.233], [6.371, 12.806, 2.615], [9.854, 2.93, 7.052], [9.794, 9.028, 12.733], [1.789, 2.055, 6.52], [0.312, 12.513, 2.552], [5.955, 3.779, 3.096], [9.504, 3.304, 1.21], [10.982, 12.14, 11.28], [6.014, 4.114, 9.787], [7.742, 12.274, 13.653], [0.947, 10.522, 5.919], [0.864, 8.792, 1.673], [12.533, 3.502, 13.015], [11.973, 0.853, 9.653], [9.348, 10.563, 1.758], [13.845, 1.273, 4.194], [12.476, 7.006, 14.658], [13.357, 4.187, 2.016], [9.237, 7.109, 3.794], [4.282, 6.473, 4.261], [1.371, 3.456, 14.354], [9.846, 14.412, 1.62], [12.119, 9.399, 5.059], [13.423, 11.087, 8.375], [12.402, 10.81, 0.483], [7.185, 1.87, 3.705], [5.776, 14.568, 11.566], [11.989, 12.885, 5.003], [14.214, 8.641, 5.739], [1.382, 11.224, 13.582], [8.619, 0.45, 9.042], [2.62, 14.539, 13.335], [12.223, 2.311, 2.773], [0.261, 12.98, 10.442], [13.346, 9.004, 11.589], [13.276, 14.323, 13.35], [6.883, 4.66, 6.289], [0.851, 4.169, 6.845], [6.654, 13.806, 5.978], [4.064, 2.539, 6.263], [6.458, 8.755, 0.125], [3.567, 12.54, 4.907], [0.538, 1.979, 10.799], [2.107, 7.217, 4.673], [11.17, 4.58, 5.907], [10.442, 9.108, 8.844], [4.768, 10.081, 13.859], [10.277, 12.358, 6.564], [10.116, 6.602, 6.011], [13.518, 5.816, 3.723], [2.286, 8.867, 10.996], [9.139, 4.941, 14.273], [3.494, 9.961, 9.298], [12.956, 4.66, 9.238], [7.323, 11.46, 8.628], [10.076, 1.139, 5.577], [9.62, 0.769, 12.626], [4.011, 3.31, 12.039], [3.485, 6.728, 14.08], [3.671, 0.755, 2.652], [0.886, 5.851, 11.379], [10.755, 4.381, 9.955], [1.887, 3.678, 3.03], [13.487, 0.893, 7.872], [7.568, 3.491, 11.428], [10.368, 6.337, 11.205], [4.594, 10.525, 5.885], [3.662, 6.149, 8.235], [7.331, 8.348, 4.15], [6.421, 1.095, 14.658], [5.985, 7.65, 11.106], [7.648, 5.199, 8.424], [2.912, 9.729, 2.342], [8.482, 10.35, 5.031]]}}, "run_times": ["melt and quench on a learned NEP in LAMMPS, and an anneal on PET-MAD-S 1.6, 6 runs (100 atoms): 842 to 1,371 s each on 4 vCPUs (AMD EPYC).", "r²SCAN+rVV10 relaxation in VASP, 6 runs (100 atoms): 357 to 792 s each on 16 vCPUs (AMD EPYC, Intel Xeon).", "r²SCAN response to a field in VASP, 4 runs (100 atoms): 1,113 to 3,768 s each on 16 vCPUs (AMD EPYC, Intel Xeon).", "r²SCAN+rVV10 force constants in VASP, 4 runs (100 atoms): 443 to 735 s each on 16 vCPUs (AMD EPYC, Intel Xeon).", "r²SCAN+rVV10 elastic constants in VASP, 6 runs (100 atoms): 684 to 1,395 s each on 16 vCPUs (AMD EPYC, Intel Xeon).", "HSE06 levels in VASP, 4 runs (100 atoms): 178 to 234 s each on 16 vCPUs (AMD EPYC, Intel Xeon).", "r²SCAN optical spectrum in VASP, 4 runs (100 atoms): 435 to 684 s each on 16 vCPUs (AMD EPYC, Intel Xeon)."]}